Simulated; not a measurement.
{"formula": "NaAlH3BP2O10", "space_group": "C2/c", "property": "effective masses", "method": {"name": "r²SCAN without spin–orbit coupling or phonons, as the bare bands' conductivity masses, averaged over each edge's carriers at 300 K", "program": "The DFT code and BoltzTraP2 26.3.1", "known_error": "We have no test on bands as narrow as its holes', whose masses depend strongly on the functional, and whose real carriers often hop as small polarons, while in our tests the electrons' masses of 12 semiconductors were 8% off HSE06's."}, "notes": ["A carrier's mass is the harmonic mean over directions.", "The distance to the next band is the least at one k-point, among the states within 0.1 eV of the edge.", "The remaining notes are on the crystal's structure and ground state.", "The gap in r²SCAN is typically 20 to 30% too narrow, by our tests."], "structure": {"cell": {"a": 10.422, "b": 7.968, "c": 9.006, "beta": 117.13}, "sites": [["Na", "4e", 0, 0.1337, 0.25], ["Al", "4c", 0.25, 0.25, 0], ["H", "4d", 0.25, 0.25, 0.5], ["H", "8f", -0.0029, 0.3177, 0.9327], ["B", "4e", 0, 0.5312, 0.25], ["P", "8f", 0.2248, 0.0663, 0.6807], ["O", "8f", 0.0678, 0.3656, 0.9022], ["O", "8f", 0.1078, 0.42, 0.2424], ["O", "8f", 0.1624, 0.202, 0.543], ["O", "8f", 0.1771, 0.1092, 0.109], ["O", "8f", 0.1781, 0.098, 0.815]], "relaxed_in": "r²SCAN", "starting_structure": "a measured one from the Crystallography Open Database"}, "values": {"electron_mass_mₑ": 0.51, "electron_masses_by_direction_mₑ": {"at 8° from a": 0.49, "along b": 0.51, "at 8° from the normal to the ab plane": 0.53}, "electron_density_of_states_mass_mₑ": 0.5, "effective_density_of_conduction_states_at_300_K_per_cm3": 9e+18, "conduction_bottom_at": "Γ", "distance_to_the_next_conduction_band_eV": 2.09, "hole_mass_mₑ": 8.4, "hole_masses_by_direction_mₑ": {"at 2° from the normal to the ab plane": 5.5, "along b": 8.0, "at 2° from a": 20}, "hole_density_of_states_mass_mₑ": 12, "effective_density_of_valence_states_at_300_K_per_cm3": 1.1e+21, "valence_top_at": "Γ", "distance_to_the_next_valence_band_eV": 0.0}, "ground_state": {"method": "r²SCAN", "program": "dft", "energy_above_hull_meV_per_atom": 0, "magnetic_order": "none"}, "run_times": {"this_property": ["r²SCAN single point with band energies, 5 runs (36 atoms, 32 k-points): from 10 s (bands at 55 k-points) to 56 s (bands at 320 k-points) on 16 vCPUs (AMD EPYC), summing to 2.9 min.", "BoltzTraP2, band interpolation and Boltzmann transport (36 atoms, 8 bands, 568 irreducible k-points): 8 s on 4 vCPUs (AMD EPYC).", "Together these used 47 vCPU-minutes."]}}